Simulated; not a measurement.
{"formula": "YAl7N8", "space_group": "Cm", "property": "barrier to an ion's migration", "of": {"ion": "Y", "charge": 3, "mechanism": "vacancy", "path": "the easiest"}, "method": {"name": "HSE06 in a supercell, on paths from nudged elastic bands in the learned potential PET-OMat", "program": "The DFT code, with UPET 0.3.1 and ASE 3.30 for the paths", "known_error": "In our tests on 21 barriers of charged defects in insulators, nearly all of them vacancies, HSE06 missed the measured one by 0.16 eV on average and was too low in 17, where r²SCAN missed by 0.13 eV; none of those had a charge of over 2, for which supercells err more; the highest of those barriers is about 2.7 eV."}, "notes": ["The barrier is the least energy, above the lowest form of one isolated vacancy, at which the hops that were found join into an endless path. The energy to make the vacancy, its binding to other defects, and zero-point motion are left out.", "The potential's own values and the size corrections come from structures that the learned potential PET-OMat relaxed and DFT didn't. The potential was trained on PBE, and has no notion of charge.", "Each energy has its own size correction, for the strain between the defect and its periodic copies, which the potential finds in a cell of 320 atoms. By a sum over point charges, the charge's interaction with its copies makes the barrier too high by about 4.2 eV divided by the static permittivity, which wasn't calculated.", "HSE06 samples the supercell's whole zone with one special k-point.", "Within one search, any second potential only recalculates the energies, with no atom moved, and its figures aren't given here.", "The search follows a limited number of forms and hops, and can miss a lower path.", "Fixed settings of the search for hops, unless a run says otherwise: BFGS relaxes the defect's forms to 0.015 eV/Å or for 150 steps, whichever comes first. A band starts with 5 to 9 images between its ends, and has springs of 1 eV/Å² and the improved tangent. FIRE moves it to 0.3 eV/Å or for 25 steps, and then, with its top image climbing and looser limits for the others, to 0.04 eV/Å or for 80 steps. A band that passes a resting place is split there. A top image that hasn't settled is then moved on its own, by BFGS. A hop is given up if its ends relax to other places, if over 0.12 eV/Å is left on its top image, or if an atom jumps over 2.2 Å between images. In a larger cell BFGS relaxes each form and saddle to 0.01 eV/Å or for 110 steps, with a saddle kept from moving along its band. Any band still running 120 minutes into the search is stopped, and so is any relaxation at 180 minutes.", "Fixed settings of DFT's correction of a hop: it takes up to 10 quasi-Newton steps, which start from the potential's force constants and move no atom over 0.2 Å. They end once the next is predicted to change the energy by under 0.02 eV, or 0.06 after the last that is allowed, and that change is added. A saddle whose first forces reach 0.15 eV/Å (rms) is also tested by a step off it, if any step is left. HSE06 takes its own such steps after the semilocal functional's, from that one's geometry and force constants wherever it has settled the cell.", "The remaining notes are on the crystal's structure and ground state.", "The gap in r²SCAN is typically 20 to 30% too narrow, by our tests."], "caution": "Some of these results are doubtful; see the notes after them.", "structure": {"cell": {"a": 10.182, "b": 6.377, "c": 7.505, "beta": 132.21}, "sites": [["Y", "2a", 0, 0, 0], ["Al", "2a", 0.0957, 0, 0.6747], ["Al", "2a", 0.5066, 0, 0.017], ["Al", "2a", 0.5782, 0, 0.6701], ["Al", "4b", 0.2526, 0.2555, 0.5069], ["Al", "4b", 0.3453, 0.2474, 0.1841], ["N", "2a", 0.219, 0, 0.0078], ["N", "2a", 0.285, 0, 0.6752], ["N", "2a", 0.7011, 0, 0.0124], ["N", "2a", 0.7467, 0, 0.6391], ["N", "4b", 0.0348, 0.2706, 0.1953], ["N", "4b", 0.4445, 0.2547, 0.5126]], "relaxed_in": "r²SCAN", "starting_structure": "an ordered model of a disordered alloy, made by putting other elements into a structure from the Materials Project or the Crystallography Open Database and relaxing it with the learned potential PET-OMat"}, "values": {"barrier_by_its_own_sites_alone_eV": 4.18, "path_crosses_the_crystal": "in the ab plane", "hops_calculated_in_DFT": [{"between": "two Y sites", "length_Å": 6.01, "direction": "along ⟨110⟩", "saddle_above_the_lowest_form_eV": 4.18}], "neighbours_of_the_moving_ion": {"at_the_limiting_saddle": "3 N at 2.14 to 2.18 Å and 6 Al at 2.73 to 3.11 Å", "nearest_other_atom_there": "N at 2.82 Å", "nearest_N_there_had_they_not_moved": "1.75 to 2.06 Å", "nearest_N_when_it_is_on_its_lattice_site": "4 at 2.13 to 2.19 Å"}, "size_correction_in_the_barrier_eV": -0.58, "by_the_learned_potential_alone": {"barrier_by_its_own_sites_alone_eV": 4.71, "energies_along_the_limiting_hop_without_size_correction_eV": [0.0, 2.1, 3.08, 4.36, 5.0, 4.37, 4.71, 5.29, 4.64, 2.42, 0.0], "limiting_hop_bows_by_Å": 0.9}}, "ground_state": {"method": "r²SCAN", "program": "dft", "energy_above_hull_meV_per_atom": 152, "magnetic_order": "none"}, "notes_on_the_results": {"notes": ["Only hops between Y's own sites were tried, and the limiting one is 6.01 Å long, while Al has like sites 3.15 Å from them. A path by way of those is probably lower, so this needn't be Y's real barrier. In three zinc-blende alloys, an ion's barrier by such long hops was 1.7 to 2.3 times that by short ones, at a composition where it had most of the sites.", "The supercell has 64 atoms and repeats every 9.8 Å, with the crystal's lattice held. The vacancy is made by removing Y³⁺, against a uniform background charge, so no polaron goes with it. A real vacancy may take a lower charge than that. The lattice is r²SCAN's, and HSE06's own could give another barrier. PET-MAD was tried first, but didn't reach the saddle of a hop that might decide the barrier. The potential has no notion of charge, so its own energies may be those of another charge.", "In the potential, and before any correction for the cell's size, the limiting hop has a resting place on the way, 0.92 eV below the saddle.", "For comparison, r²SCAN by the DFT code puts the limiting saddle 4.25 eV above the same form of the vacancy, with the same correction for the cell's size, where HSE06 has 4.18.", "On the vacancy and the saddle as r²SCAN had relaxed them, HSE06 found forces of 0.13 and 0.06 eV/Å (rms), so small that the gain from relaxing was only estimated.", "The limiting hop has another hump, at 5.00 eV in the potential, which DFT didn't calculate, so the barrier may be higher.", "The potential's own barrier is rough, as any over 3 eV is, since a potential learns few cells that are so squeezed."]}, "run_times": {"this_property": ["HSE06 single point, 3 runs: from 12 s (16 atoms, 18 k-points) to 23 s (63 atoms, 1 k-point, charged cell) on 16 vCPUs (AMD EPYC), summing to 56 s.", "r²SCAN single point, 12 runs: from 5 s (16 atoms, 18 k-points) to 16 s (63 atoms, 1 k-point, charged cell) on 4 vCPUs, summing to 1.8 min.", "The learned potential PET-MAD, relaxations and nudged elastic bands for a vacancy's hops (63 atoms, minima and saddles relaxed again with 319 atoms): 19 min on 16 vCPUs (AMD EPYC).", "The learned potential PET-OMat, relaxations and nudged elastic bands for a vacancy's hops (63 atoms, at least 1 path, minima and saddles relaxed again with 319 atoms): 13 min on 16 vCPUs (Intel Xeon).", "The learned potential PET-OMat, finite-difference Hessian to precondition DFT's steps, 2 runs (63 atoms): 35 to 36 s each on 4 vCPUs (Intel Xeon).", "Together these used 8.9 vCPU-hours."]}}